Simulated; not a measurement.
{"formula": "CaPd2PtB", "space_group": "P4/mmm", "property": "Bader charges", "method": {"name": "r²SCAN, with Bader's analysis of the density", "program": "our DFT code", "known_error": "In our tests on over 100 crystals, our DFT code's and VASP's mean charges of an element differed by 0.01 e in the median, and by about 0.3 e at most, in perchlorates, where our DFT code's match a calculation with all the electrons."}, "notes": ["A Bader charge is not an oxidation state: in a salt it's usually smaller, and in an alloy it also counts how the atoms share the space.", "Our own script averages the atoms' charges, and gives any maximum of the density on a bond between two like atoms of a non-metal or metalloid to those atoms.", "Electrons between the atoms, as in an electride, count as an atom's unless the density has a maximum there.", "The values leave out spin–orbit coupling."], "structure": {"cell": {"a": 4.324, "c": 4.181}, "sites": [["Ca", "1a", 0, 0, 0], ["Pd", "2e", 0, 0.5, 0.5], ["Pt", "1c", 0.5, 0.5, 0], ["B", "1d", 0.5, 0.5, 0.5]], "relaxed_in": "r²SCAN", "starting_structure": "a calculated one from the Alexandria database"}, "values": {"mean_charges_e": {"Ca": 1.42, "Pd": -0.35, "Pt": -0.8, "B": 0.08}, "mean_basin_volumes_Å3": {"Ca": 12.1, "Pd": 18.8, "Pt": 21.9, "B": 6.7}}, "ground_state": {"method": "r²SCAN", "program": "our DFT code", "energy_above_hull_meV_per_atom": 66, "magnetic_order": "none"}, "run_times": {"this_property": ["Our DFT code, r²SCAN single point with Bader charges (5 atoms, 1,024 k-points): 24 s on 4 vCPUs (Intel Xeon)."]}}